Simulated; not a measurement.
{"series": "the step H in the O vacancy → the vacancy + H on a nearby anion, in a cell of charge +1, at the O vacancy of amorphous HfO₂ in a stack of HfO₂ on GaN(0001), by its depth at interface 1, the Ga face, (0001), of GaN under HfO₂", "what_changes": "its depth, and with it the local bonds and strain, which differ from site to site", "about": "These values are gathered from the members' own records, and the series may have further members that aren't given here. A pair of members is compared in the methods that have both. The methods disagree on it if two put it in opposite orders, each by more than any stated margin, and it's otherwise too close to tell if one is within that margin. Signs are counted likewise. A percentage is null where the mean size is within the margin. Agreement between methods doesn't show that they're right.", "quantities": [{"quantity": "the barrier from the start, in eV", "methods_and_checks": ["Plane-wave PAW DFT, with waves that fade out about a cutoff of 510 eV and end at 561, the one k-point (¼, ¼, ¼) and 0.01 eV of Gaussian smearing. A learned potential proposed each route, and r²SCAN and HSE06 each relaxed its ends and its elastic band, unless a member's note says otherwise. The other hybrids are single points on HSE06's path, and the other functionals on r²SCAN's. Each member has its own lowest route, so the partner atoms can differ, as well as what the series changes. A route has a start and an end. Each is this route's own local minimum, with the reactants or the products side by side, and their lowest form can lie well under it. Against 10 measured activation energies of H₂'s reaction with dangling bonds and of the H's loss, with zero-point terms, HSE06 was 0.35 eV off on average (16% of their size). That missed our marks, but beat predicting no change between like cases. The others' mean misses were: HISS 0.36 eV (17%), r²SCAN 0.39 eV (18%). At the Si and Ge of a channel, its barriers counted from H₂ in the gas were on average 0.33 eV too low (21%), and its energies to free an H atom 0.48 eV too high (18%). Some of the measured barriers count from H₂ dissolved in the oxide, which could move that first error by 0.1 eV (6%) either way. Those are all in Si, SiGe, SiC or SiO₂, and no other material's, passivant's or step's energy was checked."], "members": [{"member": "at a depth of 0.8 Å (O163, which was bonded to two Hf and one Ga)", "note": "In r²SCAN another route's end, with the products placed otherwise, lies 0.82 eV under this one's, so the barrier from there is that much higher.", "HSE06": 1.98, "HISS": 2.25, "r²SCAN": 1.97}, {"member": "at a depth of 2.5 Å (O211, which was bonded to three Hf)", "note": "In r²SCAN the end lies under 0.03 eV below the top, and so is hardly a minimum.", "HSE06": 2.39, "HISS": 2.67, "r²SCAN": 2.37}, {"member": "at a depth of 3.0 Å (O247, which was bonded to three Hf)", "note": "In r²SCAN another route's end, with the products placed otherwise, lies 0.53 eV under this one's, so the barrier from there is that much higher.", "HSE06": 2.96, "HISS": 3.18, "r²SCAN": 3.0}, {"member": "at a depth of 4.8 Å (O199, which was bonded to four Hf)", "note": "In HSE06 and r²SCAN the top still has the end's bonds unstretched. They change between other images, where a top of their own wasn't climbed, and could be higher.", "HSE06": 2.6, "HISS": 2.67, "r²SCAN": 2.76}], "agreement": {"margin": 0.05, "all methods": {"on_each_member's_sign": {"agree": 4, "disagree": 0}, "on_each_pair's_order": {"agree": 5, "disagree": 0, "too_close_to_tell": 1}}, "HISS against HSE06": {"on_each_member's_sign": {"agree": 4, "disagree": 0}, "on_each_pair's_order": {"agree": 5, "disagree": 0, "too_close_to_tell": 1}, "mean_difference": 0.21, "mean_absolute_difference_as_percent_of_the_mean_size": 8.5, "mean_absolute_difference_in_changes_between_members_as_percent_of_their_mean_size": 21.6}, "r²SCAN against HSE06": {"on_each_member's_sign": {"agree": 4, "disagree": 0}, "on_each_pair's_order": {"agree": 6, "disagree": 0}, "mean_difference": 0.0425, "mean_absolute_difference_as_percent_of_the_mean_size": 2.3, "mean_absolute_difference_in_changes_between_members_as_percent_of_their_mean_size": 18.7}}}, {"quantity": "the reverse barrier, in eV", "methods_and_checks": ["Plane-wave PAW DFT, with waves that fade out about a cutoff of 510 eV and end at 561, the one k-point (¼, ¼, ¼) and 0.01 eV of Gaussian smearing. A learned potential proposed each route, and r²SCAN and HSE06 each relaxed its ends and its elastic band, unless a member's note says otherwise. The other hybrids are single points on HSE06's path, and the other functionals on r²SCAN's. Each member has its own lowest route, so the partner atoms can differ, as well as what the series changes. A route has a start and an end. Each is this route's own local minimum, with the reactants or the products side by side, and their lowest form can lie well under it. Against 10 measured activation energies of H₂'s reaction with dangling bonds and of the H's loss, with zero-point terms, HSE06 was 0.35 eV off on average (16% of their size). That missed our marks, but beat predicting no change between like cases. The others' mean misses were: HISS 0.36 eV (17%), r²SCAN 0.39 eV (18%). At the Si and Ge of a channel, its barriers counted from H₂ in the gas were on average 0.33 eV too low (21%), and its energies to free an H atom 0.48 eV too high (18%). Some of the measured barriers count from H₂ dissolved in the oxide, which could move that first error by 0.1 eV (6%) either way. Those are all in Si, SiGe, SiC or SiO₂, and no other material's, passivant's or step's energy was checked."], "members": [{"member": "at a depth of 0.8 Å (O163, which was bonded to two Hf and one Ga)", "note": "In r²SCAN another route's end, with the products placed otherwise, lies 0.82 eV under this one's, so the barrier from there is that much higher.", "HSE06": 0.71, "HISS": 0.83, "r²SCAN": 0.59}, {"member": "at a depth of 2.5 Å (O211, which was bonded to three Hf)", "note": "In r²SCAN the end lies under 0.03 eV below the top, and so is hardly a minimum.", "HSE06": 0.07, "HISS": 0.1, "r²SCAN": 0.03}, {"member": "at a depth of 3.0 Å (O247, which was bonded to three Hf)", "note": "In r²SCAN another route's end, with the products placed otherwise, lies 0.53 eV under this one's, so the barrier from there is that much higher.", "HSE06": 0.36, "HISS": 0.44, "r²SCAN": 0.28}, {"member": "at a depth of 4.8 Å (O199, which was bonded to four Hf)", "note": "In HSE06 and r²SCAN the top still has the end's bonds unstretched. They change between other images, where a top of their own wasn't climbed, and could be higher.", "HSE06": 0.55, "HISS": 0.5, "r²SCAN": 0.6}], "agreement": {"margin": 0.05, "all methods": {"on_each_member's_sign": {"agree": 3, "disagree": 0, "too_close_to_tell": 1}, "on_each_pair's_order": {"agree": 5, "disagree": 0, "too_close_to_tell": 1}}, "HISS against HSE06": {"on_each_member's_sign": {"agree": 4, "disagree": 0}, "on_each_pair's_order": {"agree": 6, "disagree": 0}, "mean_difference": 0.045, "mean_absolute_difference_as_percent_of_the_mean_size": 16.6, "mean_absolute_difference_in_changes_between_members_as_percent_of_their_mean_size": 26.5}, "r²SCAN against HSE06": {"on_each_member's_sign": {"agree": 3, "disagree": 0, "too_close_to_tell": 1}, "on_each_pair's_order": {"agree": 5, "disagree": 0, "too_close_to_tell": 1}, "mean_difference": -0.0475, "mean_absolute_difference_as_percent_of_the_mean_size": 17.2, "mean_absolute_difference_in_changes_between_members_as_percent_of_their_mean_size": 26.1}}}, {"quantity": "the reaction energy, in eV", "methods_and_checks": ["Plane-wave PAW DFT, with waves that fade out about a cutoff of 510 eV and end at 561, the one k-point (¼, ¼, ¼) and 0.01 eV of Gaussian smearing. A learned potential proposed each route, and r²SCAN and HSE06 each relaxed its ends and its elastic band, unless a member's note says otherwise. The other hybrids are single points on HSE06's path, and the other functionals on r²SCAN's. Each member has its own lowest route, so the partner atoms can differ, as well as what the series changes. A route has a start and an end. Each is this route's own local minimum, with the reactants or the products side by side, and their lowest form can lie well under it. Against 10 measured activation energies of H₂'s reaction with dangling bonds and of the H's loss, with zero-point terms, HSE06 was 0.35 eV off on average (16% of their size). That missed our marks, but beat predicting no change between like cases. The others' mean misses were: HISS 0.36 eV (17%), r²SCAN 0.39 eV (18%). At the Si and Ge of a channel, its barriers counted from H₂ in the gas were on average 0.33 eV too low (21%), and its energies to free an H atom 0.48 eV too high (18%). Some of the measured barriers count from H₂ dissolved in the oxide, which could move that first error by 0.1 eV (6%) either way. Those are all in Si, SiGe, SiC or SiO₂, and no other material's, passivant's or step's energy was checked."], "members": [{"member": "at a depth of 0.8 Å (O163, which was bonded to two Hf and one Ga)", "note": "In r²SCAN another route's end, with the products placed otherwise, lies 0.82 eV under this one's, so the barrier from there is that much higher.", "HSE06": 1.27, "HISS": 1.42, "r²SCAN": 1.38}, {"member": "at a depth of 2.5 Å (O211, which was bonded to three Hf)", "note": "In r²SCAN the end lies under 0.03 eV below the top, and so is hardly a minimum.", "HSE06": 2.32, "HISS": 2.57, "r²SCAN": 2.34}, {"member": "at a depth of 3.0 Å (O247, which was bonded to three Hf)", "note": "In r²SCAN another route's end, with the products placed otherwise, lies 0.53 eV under this one's, so the barrier from there is that much higher.", "HSE06": 2.6, "HISS": 2.74, "r²SCAN": 2.72}, {"member": "at a depth of 4.8 Å (O199, which was bonded to four Hf)", "note": "In HSE06 and r²SCAN the top still has the end's bonds unstretched. They change between other images, where a top of their own wasn't climbed, and could be higher.", "HSE06": 2.05, "HISS": 2.17, "r²SCAN": 2.17}], "agreement": {"margin": 0.05, "all methods": {"on_each_member's_sign": {"agree": 4, "disagree": 0}, "on_each_pair's_order": {"agree": 6, "disagree": 0}}, "HISS against HSE06": {"on_each_member's_sign": {"agree": 4, "disagree": 0}, "on_each_pair's_order": {"agree": 6, "disagree": 0}, "mean_difference": 0.165, "mean_absolute_difference_as_percent_of_the_mean_size": 8.0, "mean_absolute_difference_in_changes_between_members_as_percent_of_their_mean_size": 9.4}, "r²SCAN against HSE06": {"on_each_member's_sign": {"agree": 4, "disagree": 0}, "on_each_pair's_order": {"agree": 6, "disagree": 0}, "mean_difference": 0.0925, "mean_absolute_difference_as_percent_of_the_mean_size": 4.5, "mean_absolute_difference_in_changes_between_members_as_percent_of_their_mean_size": 7.3}}}]}